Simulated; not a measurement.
{"subject": "A step of wet etching: the Si–N bond of Si(NH₂)₂(OH)–NHSiH₃, attacked in water by NH₃, with 3 further water molecules", "context": "The cluster is a free molecule that stands for one site of silicon nitride, with no lattice to hold it. The etchant is met in ammonia and the SC-1 clean. Clusters and etchants are crossed systematically, so this needn't be a workable etch, and one step's rate isn't a film's etch rate.", "cluster_smiles": "N[Si:1](N)(O)[NH:2][SiH3]", "etchant_smiles": "[NH3:3]", "numbered_atoms": "1 is the centre, 2 leaves it, and 3 or an atom like it attacks. Protons on N, O, S and halogens are free to move, so the names are of the starting forms.", "total_charge": 0, "method": {"search": "A learned potential (OrbMol-v2), with a correction for the solvent that we fitted to DFT, searched at random for the complexes, intermediates and saddles, with protons passing directly or by way of the other molecules. It kept only paths on which the named etchant breaks the named bond, though a water may bind the centre too, and which leave the cluster's other bonds whole. So an attack by another of the molecules, on another bond or on a capping group may be faster. Most of that search ran on a quicker network that we taught to copy the potential, which then refined the lowest. All structures are closed shells, so no path by way of radicals, or of the solid's own electrons and holes, was searched.", "structures_and_vibrations": "B3LYP-D4 in PySCF, in a C-PCM continuum of water with SMD's radii (but at least 2 Å for metals), then converged the lowest candidates, followed each saddle downhill to both its ends by relaxations in short steps, and gave the vibrations, by differences of its forces. Its basis is def2-SVP on H to F, and def2-TZVP on heavier atoms without the main groups' f functions, with diffuse functions on N, chalcogens and halogens. Every structure, vibration and energy here is from DFT or beyond. ", "energies": "Final energies are single points by PySCF, in the def2-TZVPD basis with density fitting, in SMD's continuum of water at 25 °C, with SMD18's radii for Br and I and at least 2 Å for each metal. Elements past Kr have def2's scalar-relativistic core potentials, and there is no other relativity, no spin–orbit coupling and no counterpoise correction. The second continuum is C-PCM, with 1.2 times the van der Waals radii (1.32 Å for H, and at least 2.4 Å for metals) and no surface tensions. The values in a vacuum are on the same structures. There most ions with two or more negative charges don't bind their last electrons, which only the basis holds in. CCSD(T) is a composite estimate of its basis limit in a vacuum, with ωB97M-V's solvation energy added: Hartree–Fock in quadruple zeta, MP2's correlation extrapolated from triple and quadruple zeta (both by PySCF), and Psi4's DLPNO-CCSD(T) less its local MP2 in triple zeta, with its normal cut-offs, but for a tight one on pairs and looser ones on triples. The bases are jun-cc-pV(n+d)Z for H, B to F and Al to Cl, cc-pwCVnZ for the d block, and aug-cc-pwCVnZ less its highest diffuse shell for the heavier p block, with core potentials from Cu on. The d block's outer cores and the heavier p block's d shells are correlated, and other cores are frozen. On 14 small reactions of ours, the local approximation was 0.014 eV (0.6% of their mean size) from canonical CCSD(T) on average, and at most 0.04 eV (3%), and bound every complex a little too weakly.", "charges_and_bond_orders": "Charges, Wiberg's bond orders (both in intrinsic atomic orbitals) and frontier levels are ωB97M-V's in SMD. Atoms are numbered by their lines in that point's own structure, and angles are in degrees.", "free_energies": "A free energy adds to each method's energy the zero-point and thermal terms of a rigid rotor and harmonic oscillator, with Grimme's free-rotor entropy for soft modes, at 1 mol/L. Each state is the lowest arrangement that was found for it, with no symmetry number or entropy of conformers, so values are for one bond. Changes of conformer and of hydrogen bonds, the moves of protons away from an intermediate's centre or within the reactants' and products' complexes, and a metal's uptake of water are all taken to be fast.", "barriers_and_rates": "The barrier is the largest rise in free energy along the path, from the separate reactants, their complex, or any intermediate that is reached before that rise's top. B3LYP-D4, with estimated thermal terms, judges which minima off the path are so reached. But where such a minimum seemed deep enough to raise the barrier, and its way in lay within about 30 kJ/mol of that top, ωB97M-V at 25 °C settles it for all methods. Every method's barrier is along the path that is lowest by ωB97M-V, which needn't be its own lowest. Rates are Eyring's, with no tunnelling or recrossing. The continuum is that of pure water at 25 °C at every temperature, which is a rough stand-in for a hot or concentrated bath, and its own entropy is counted in the energy. Bringing molecules together costs a gas's entropy here, so a barrier from the separate reactants probably grows too fast with temperature, by roughly 15 kJ/mol in 100 K, and these rates give no reliable activation energy. One sort of minimum off the path doesn't count towards the barrier: one with another of the molecules on its centre, if breaking the named bond from there was found to be clearly easier than returning to the path."}, "known_errors": "These calculations missed their check against measurements, in every method. On 31 measured rates of molecules in water, ωB97M-V's barriers are 13 kJ/mol (17%) off on average, which is over a hundredfold in rate. It orders 49 of 53 clearly different pairs of molecules' rates rightly, but its differences are about as far off as the measured ones are large. Against 19 etch rates of Si, Ge and their compounds, each taken as one site's barrier, it's 27 kJ/mol (30%) off, and orders only 16 of 21 clear pairs rightly, so it doesn't predict selectivities. Its 22 activation energies are 30 kJ/mol (51%) too low on average. No molecule tested an oxidation, fluoride's attack on Si, or any bond of Si or Ge but Si–O, and nothing tested HfO₂, ZrO₂, a low-k film or any III–V compound but AlN. For Si–N bonds, ωB97M-V's barriers are 38 kJ/mol (40%) too low on average against six etch rates of silicon nitride, and they wrongly make it faster than silica in dilute HF. In our own tests, three new searches in place of the one, with an earlier and less thorough way of following them up, moved 102 barriers by 4 kJ/mol (6%) on average, 13 of them by over 10, and by at most 26. Converging and vibrating the structures again in a triple-zeta basis on every atom moved 21 smaller cases' barriers by 1.2 kJ/mol (1.4%) on average, and by at most 4. The forces leave out the grid's response. Adding it, on a finer grid, moved 34 structures' free energies by 0.3 kJ/mol on average (0.4% of a typical barrier), and by at most 3.", "separate_reactants": {"about": "The zero of every level is the cluster alone at 1 mol/L, and the etchant together with its waters at 1 mol/L, each in the continuum.", "cluster": {"centre": "Si2", "centre's_charge": 1.8, "centre's_neighbours": [{"atoms": "Si2–N5", "group": "NH(Si), which leaves", "length_ang": 1.723, "bond_order": 0.75, "charge": -1.21, "hydrogen_bonds_accepted": 0}, {"atoms": "Si2–N1", "group": "NH₂", "length_ang": 1.705, "bond_order": 0.84, "charge": -1.05, "hydrogen_bonds_accepted": 0, "angle_from_the_leaving_atom": 107}, {"atoms": "Si2–N3", "group": "NH₂", "length_ang": 1.713, "bond_order": 0.81, "charge": -1.06, "hydrogen_bonds_accepted": 0, "angle_from_the_leaving_atom": 121}, {"atoms": "Si2–O4", "group": "OH", "length_ang": 1.667, "bond_order": 0.7, "charge": -0.92, "hydrogen_bonds_accepted": 0, "angle_from_the_leaving_atom": 100}], "highest_filled_eV": -9.376, "lowest_empty_eV": 0.776}, "etchant_with_its_waters": {"molecules": "NH₃ + 3 H₂O", "highest_filled_eV": -10.594, "imaginary_modes_counted_as_real_per_cm": ["14i"]}}, "mechanism": "associative: the centre takes a new group, and the bond breaks afterwards", "lowest_path_found": [{"point": "the reactants' complex", "molecules": "Si₂H₉N₃O + NH₃ + 3 H₂O", "free_energy_at_25_C_kJ_per_mol": {"ωB97M-V": 19.3, "PBE0-D3(BJ)": 9.9, "r²SCAN-D4": 10.9, "LC-ωPBE-D3(BJ)": 15.4, "ωB97M-V in C-PCM": 25.2}, "energy_without_thermal_terms_by_ωB97M-V_kJ_per_mol": -40.2, "centre": "Si2", "centre's_charge": 1.79, "centre's_neighbours": [{"atoms": "Si2–N5", "group": "NH(Si), which leaves", "length_ang": 1.722, "bond_order": 0.77, "charge": -1.19, "hydrogen_bonds_accepted": 0}, {"atoms": "Si2–N1", "group": "NH₂", "length_ang": 1.734, "bond_order": 0.76, "charge": -1.01, "hydrogen_bonds_accepted": 1, "angle_from_the_leaving_atom": 119}, {"atoms": "Si2–N3", "group": "NH₂", "length_ang": 1.727, "bond_order": 0.78, "charge": -1.02, "hydrogen_bonds_accepted": 1, "angle_from_the_leaving_atom": 105}, {"atoms": "Si2–O4", "group": "OH", "length_ang": 1.64, "bond_order": 0.77, "charge": -0.92, "hydrogen_bonds_accepted": 1, "angle_from_the_leaving_atom": 108}]}, {"point": "saddle 1", "what": "Between the two ends of its descents, Si2–N7 forms.", "unstable_mode_per_cm": "94i", "that_mode_mostly_changes": ["Si2–N7"], "free_energy_at_25_C_kJ_per_mol": {"ωB97M-V": 51.9, "PBE0-D3(BJ)": 51.2, "r²SCAN-D4": 51.1, "LC-ωPBE-D3(BJ)": 52.4, "ωB97M-V in C-PCM": 59.5}, "energy_without_thermal_terms_by_ωB97M-V_kJ_per_mol": -11.6, "centre": "Si2", "centre's_charge": 1.77, "centre's_neighbours": [{"atoms": "Si2–N5", "group": "NH(Si), which leaves", "length_ang": 1.722, "bond_order": 0.77, "charge": -1.19, "hydrogen_bonds_accepted": 0}, {"atoms": "Si2–N1", "group": "NH₂", "length_ang": 1.74, "bond_order": 0.76, "charge": -1.0, "hydrogen_bonds_accepted": 1, "angle_from_the_leaving_atom": 116}, {"atoms": "Si2–N3", "group": "NH₂", "length_ang": 1.74, "bond_order": 0.76, "charge": -1.0, "hydrogen_bonds_accepted": 1, "angle_from_the_leaving_atom": 114}, {"atoms": "Si2–O4", "group": "OH", "length_ang": 1.69, "bond_order": 0.66, "charge": -0.89, "hydrogen_bonds_accepted": 1, "angle_from_the_leaving_atom": 102}, {"atoms": "Si2–N7", "group": "NH₃", "length_ang": 2.685, "bond_order": 0.14, "charge": -0.84, "hydrogen_bonds_accepted": 0, "angle_from_the_leaving_atom": 79}]}, {"point": "intermediate 1", "what": "an adduct", "molecules": "Si₂H₁₂N₄O + 3 H₂O", "free_energy_at_25_C_kJ_per_mol": {"ωB97M-V": 49.6, "PBE0-D3(BJ)": 46.0, "r²SCAN-D4": 44.5, "LC-ωPBE-D3(BJ)": 45.9, "ωB97M-V in C-PCM": 59.8}, "energy_without_thermal_terms_by_ωB97M-V_kJ_per_mol": -27.9, "centre": "Si2", "centre's_charge": 1.72, "centre's_neighbours": [{"atoms": "Si2–N5", "group": "NH(Si), which leaves", "length_ang": 1.744, "bond_order": 0.74, "charge": -1.18, "hydrogen_bonds_accepted": 0}, {"atoms": "Si2–N1", "group": "NH₂", "length_ang": 1.758, "bond_order": 0.73, "charge": -1.0, "hydrogen_bonds_accepted": 1, "angle_from_the_leaving_atom": 121}, {"atoms": "Si2–N3", "group": "NH₃", "length_ang": 2.078, "bond_order": 0.37, "charge": -0.77, "hydrogen_bonds_accepted": 0, "angle_from_the_leaving_atom": 87}, {"atoms": "Si2–O4", "group": "OH", "length_ang": 1.756, "bond_order": 0.56, "charge": -0.9, "hydrogen_bonds_accepted": 1, "angle_from_the_leaving_atom": 95}, {"atoms": "Si2–N7", "group": "NH₂", "length_ang": 1.758, "bond_order": 0.74, "charge": -1.0, "hydrogen_bonds_accepted": 1, "angle_from_the_leaving_atom": 118}]}, {"point": "saddle 2", "what": "Between the two ends of its descents, H28 moves from O10 to N5.", "unstable_mode_per_cm": "834i", "that_mode_mostly_changes": ["O10–H28", "N5–H28"], "free_energy_at_25_C_kJ_per_mol": {"ωB97M-V": 91.5, "PBE0-D3(BJ)": 80.0, "r²SCAN-D4": 74.6, "LC-ωPBE-D3(BJ)": 84.3, "ωB97M-V in C-PCM": 100.4}, "energy_without_thermal_terms_by_ωB97M-V_kJ_per_mol": 17.3, "centre": "Si2", "centre's_charge": 1.72, "centre's_neighbours": [{"atoms": "Si2–N5", "group": "NH₂(Si), which leaves", "length_ang": 1.927, "bond_order": 0.5, "charge": -1.02, "hydrogen_bonds_accepted": 0}, {"atoms": "Si2–N1", "group": "NH₂", "length_ang": 1.748, "bond_order": 0.75, "charge": -1.01, "hydrogen_bonds_accepted": 1, "angle_from_the_leaving_atom": 92}, {"atoms": "Si2–N3", "group": "NH₂", "length_ang": 1.727, "bond_order": 0.81, "charge": -1.04, "hydrogen_bonds_accepted": 0, "angle_from_the_leaving_atom": 93}, {"atoms": "Si2–O4", "group": "OH", "length_ang": 1.672, "bond_order": 0.71, "charge": -0.94, "hydrogen_bonds_accepted": 0, "angle_from_the_leaving_atom": 94}, {"atoms": "Si2–N7", "group": "NH₃", "length_ang": 2.024, "bond_order": 0.4, "charge": -0.76, "hydrogen_bonds_accepted": 0, "angle_from_the_leaving_atom": 179}], "other_changing_bonds": [{"atoms": "N5–H28", "length_ang": 1.219, "bond_order": 0.51}, {"atoms": "O10–H28", "length_ang": 1.318, "bond_order": 0.34}]}, {"point": "intermediate 2", "what": "an adduct", "molecules": "Si₂H₁₃N₄O⁺ + OH⁻ + 2 H₂O", "free_energy_at_25_C_kJ_per_mol": {"ωB97M-V": 90.2, "PBE0-D3(BJ)": 83.1, "r²SCAN-D4": 77.8, "LC-ωPBE-D3(BJ)": 84.2, "ωB97M-V in C-PCM": 101.5}, "energy_without_thermal_terms_by_ωB97M-V_kJ_per_mol": 9.2, "centre": "Si2", "centre's_charge": 1.73, "centre's_neighbours": [{"atoms": "Si2–N5", "group": "NH₂(Si), which leaves", "length_ang": 2.007, "bond_order": 0.42, "charge": -0.94, "hydrogen_bonds_accepted": 0}, {"atoms": "Si2–N1", "group": "NH₂", "length_ang": 1.747, "bond_order": 0.75, "charge": -1.02, "hydrogen_bonds_accepted": 1, "angle_from_the_leaving_atom": 91}, {"atoms": "Si2–N3", "group": "NH₂", "length_ang": 1.717, "bond_order": 0.83, "charge": -1.04, "hydrogen_bonds_accepted": 0, "angle_from_the_leaving_atom": 90}, {"atoms": "Si2–O4", "group": "OH", "length_ang": 1.651, "bond_order": 0.73, "charge": -0.98, "hydrogen_bonds_accepted": 0, "angle_from_the_leaving_atom": 91}, {"atoms": "Si2–N7", "group": "NH₃", "length_ang": 1.995, "bond_order": 0.42, "charge": -0.76, "hydrogen_bonds_accepted": 0, "angle_from_the_leaving_atom": 179}]}, {"point": "saddle 3", "what": "Between the two ends of its descents, H15 moves from O4 to O8.", "unstable_mode_per_cm": "809i", "that_mode_mostly_changes": ["O8–H15", "O4–H15"], "free_energy_at_25_C_kJ_per_mol": {"ωB97M-V": 85.3, "PBE0-D3(BJ)": 77.6, "r²SCAN-D4": 70.5, "LC-ωPBE-D3(BJ)": 79.6, "ωB97M-V in C-PCM": 97.1}, "energy_without_thermal_terms_by_ωB97M-V_kJ_per_mol": 12.7, "note": "By ωB97M-V, with the thermal terms, it lies under a neighbouring minimum, and so is no barrier from that side.", "centre": "Si2", "centre's_charge": 1.72, "centre's_neighbours": [{"atoms": "Si2–N5", "group": "NH₂(Si), which leaves", "length_ang": 2.029, "bond_order": 0.4, "charge": -0.94, "hydrogen_bonds_accepted": 0}, {"atoms": "Si2–N1", "group": "NH₂", "length_ang": 1.759, "bond_order": 0.73, "charge": -1.01, "hydrogen_bonds_accepted": 1, "angle_from_the_leaving_atom": 90}, {"atoms": "Si2–N3", "group": "NH₂", "length_ang": 1.724, "bond_order": 0.81, "charge": -1.04, "hydrogen_bonds_accepted": 0, "angle_from_the_leaving_atom": 90}, {"atoms": "Si2–O4", "group": "OH", "length_ang": 1.626, "bond_order": 0.81, "charge": -1.05, "hydrogen_bonds_accepted": 0, "angle_from_the_leaving_atom": 91}, {"atoms": "Si2–N7", "group": "NH₃", "length_ang": 2.006, "bond_order": 0.41, "charge": -0.76, "hydrogen_bonds_accepted": 0, "angle_from_the_leaving_atom": 178}], "other_changing_bonds": [{"atoms": "O4–H15", "length_ang": 1.191, "bond_order": 0.44}, {"atoms": "O8–H15", "length_ang": 1.234, "bond_order": 0.41}]}, {"point": "intermediate 3", "what": "an adduct", "molecules": "Si₂H₁₂N₄O + 3 H₂O", "free_energy_at_25_C_kJ_per_mol": {"ωB97M-V": 75.8, "PBE0-D3(BJ)": 69.7, "r²SCAN-D4": 67.1, "LC-ωPBE-D3(BJ)": 69.9, "ωB97M-V in C-PCM": 88.9}, "energy_without_thermal_terms_by_ωB97M-V_kJ_per_mol": 0.3, "centre": "Si2", "centre's_charge": 1.71, "centre's_neighbours": [{"atoms": "Si2–N5", "group": "NH₂(Si), which leaves", "length_ang": 2.053, "bond_order": 0.37, "charge": -0.93, "hydrogen_bonds_accepted": 0}, {"atoms": "Si2–N1", "group": "NH₂", "length_ang": 1.762, "bond_order": 0.73, "charge": -1.01, "hydrogen_bonds_accepted": 1, "angle_from_the_leaving_atom": 89}, {"atoms": "Si2–N3", "group": "NH₂", "length_ang": 1.729, "bond_order": 0.8, "charge": -1.05, "hydrogen_bonds_accepted": 0, "angle_from_the_leaving_atom": 89}, {"atoms": "Si2–O4", "group": "O", "length_ang": 1.611, "bond_order": 0.86, "charge": -1.06, "hydrogen_bonds_accepted": 2, "angle_from_the_leaving_atom": 90}, {"atoms": "Si2–N7", "group": "NH₃", "length_ang": 2.003, "bond_order": 0.41, "charge": -0.76, "hydrogen_bonds_accepted": 0, "angle_from_the_leaving_atom": 178}]}, {"point": "saddle 4", "what": "Between the two ends of its descents, Si2–N5 breaks.", "unstable_mode_per_cm": "122i", "that_mode_mostly_changes": ["Si2–N5"], "free_energy_at_25_C_kJ_per_mol": {"ωB97M-V": 81.6, "PBE0-D3(BJ)": 77.9, "r²SCAN-D4": 74.9, "LC-ωPBE-D3(BJ)": 79.6, "ωB97M-V in C-PCM": 96.3}, "energy_without_thermal_terms_by_ωB97M-V_kJ_per_mol": 9.1, "centre": "Si2", "centre's_charge": 1.74, "centre's_neighbours": [{"atoms": "Si2–N5", "group": "NH₂(Si), which leaves", "length_ang": 2.542, "bond_order": 0.16, "charge": -0.98, "hydrogen_bonds_accepted": 0}, {"atoms": "Si2–N1", "group": "NH₂", "length_ang": 1.724, "bond_order": 0.81, "charge": -1.05, "hydrogen_bonds_accepted": 0, "angle_from_the_leaving_atom": 84}, {"atoms": "Si2–N3", "group": "NH₂", "length_ang": 1.746, "bond_order": 0.75, "charge": -1.01, "hydrogen_bonds_accepted": 1, "angle_from_the_leaving_atom": 82}, {"atoms": "Si2–O4", "group": "O", "length_ang": 1.588, "bond_order": 0.95, "charge": -1.06, "hydrogen_bonds_accepted": 2, "angle_from_the_leaving_atom": 86}, {"atoms": "Si2–N7", "group": "NH₃", "length_ang": 1.926, "bond_order": 0.47, "charge": -0.77, "hydrogen_bonds_accepted": 0, "angle_from_the_leaving_atom": 175}]}, {"point": "the products' complex", "molecules": "SiH₉N₃O₂ + SiH₅N + 2 H₂O", "free_energy_at_25_C_kJ_per_mol": {"ωB97M-V": 15.5, "PBE0-D3(BJ)": 12.7, "r²SCAN-D4": 4.5, "LC-ωPBE-D3(BJ)": 12.2, "ωB97M-V in C-PCM": 29.7}, "energy_without_thermal_terms_by_ωB97M-V_kJ_per_mol": -52.6, "centre": "Si2", "centre's_charge": 1.75, "centre's_neighbours": [{"atoms": "Si2–N5", "group": "NH₂(Si), which leaves", "length_ang": 4.036, "bond_order": 0, "charge": -1.01, "hydrogen_bonds_accepted": 1}, {"atoms": "Si2–N1", "group": "NH₃", "length_ang": 2.001, "bond_order": 0.4, "charge": -0.76, "hydrogen_bonds_accepted": 0}, {"atoms": "Si2–N3", "group": "NH₂", "length_ang": 1.733, "bond_order": 0.78, "charge": -1.06, "hydrogen_bonds_accepted": 0}, {"atoms": "Si2–O4", "group": "OH", "length_ang": 1.674, "bond_order": 0.7, "charge": -0.95, "hydrogen_bonds_accepted": 0}, {"atoms": "Si2–N7", "group": "NH₃", "length_ang": 2.031, "bond_order": 0.39, "charge": -0.76, "hydrogen_bonds_accepted": 0}, {"atoms": "Si2–O8", "group": "O", "length_ang": 1.609, "bond_order": 0.89, "charge": -1.1, "hydrogen_bonds_accepted": 2}], "imaginary_modes_counted_as_real_per_cm": ["16i"]}], "barrier": {"at_25_C_kJ_per_mol": {"ωB97M-V": 91.5, "PBE0-D3(BJ)": 83.1, "r²SCAN-D4": 77.8, "LC-ωPBE-D3(BJ)": 84.3, "ωB97M-V in C-PCM": 101.5}, "range_over_the_methods_kJ_per_mol": 23.7, "that_range_as_percent_of_ωB97M-V's_barrier": 26, "by_ωB97M-V_it_runs": "from the separate reactants to saddle 2", "its_parts_by_ωB97M-V_kJ_per_mol": {"energy_in_a_vacuum": 69.4, "the_continuum": -52.1, "zero_point_energy": 11.8, "thermal_enthalpy": -8.2, "minus_T_times_entropy": 70.5}, "the_same_rise_by_the_structures'_B3LYP-D4_kJ_per_mol": 95.1}, "rates": [{"celsius": 25, "barrier_by_ωB97M-V_kJ_per_mol": 91.5, "log10_of_the_rate_per_second_with_1_mol_per_L_of_etchant": {"ωB97M-V": -3.2, "PBE0-D3(BJ)": -1.8, "r²SCAN-D4": -0.8, "LC-ωPBE-D3(BJ)": -2.0, "ωB97M-V in C-PCM": -5.0}, "log10_of_the_dilute_rate_constant_from_the_separate_reactants_by_ωB97M-V_L_per_mol_s": -3.2}, {"celsius": 80, "barrier_by_ωB97M-V_kJ_per_mol": 104.2, "log10_of_the_rate_per_second_with_1_mol_per_L_of_etchant": {"ωB97M-V": -2.5, "PBE0-D3(BJ)": -1.2, "r²SCAN-D4": -0.5, "LC-ωPBE-D3(BJ)": -1.5, "ωB97M-V in C-PCM": -4.0}}], "another_path": {"mechanism": "associative: the centre takes a new group, and the bond breaks afterwards", "points": ["the reactants' complex", {"point": "saddle 5", "what": "Between the two ends of its descents, Si2–N7 forms.", "unstable_mode_per_cm": "75i", "that_mode_mostly_changes": ["Si2–N7"], "free_energy_at_25_C_kJ_per_mol": {"ωB97M-V": 96.0, "PBE0-D3(BJ)": 93.5, "r²SCAN-D4": 90.5, "LC-ωPBE-D3(BJ)": 96.4, "ωB97M-V in C-PCM": 104.7}, "energy_without_thermal_terms_by_ωB97M-V_kJ_per_mol": 29.9, "centre": "Si2", "centre's_charge": 1.74, "centre's_neighbours": [{"atoms": "Si2–N5", "group": "NH₂(Si), which leaves", "length_ang": 1.925, "bond_order": 0.47, "charge": -0.94, "hydrogen_bonds_accepted": 0}, {"atoms": "Si2–N1", "group": "NH₂", "length_ang": 1.737, "bond_order": 0.75, "charge": -1.02, "hydrogen_bonds_accepted": 1, "angle_from_the_leaving_atom": 98}, {"atoms": "Si2–N3", "group": "NH₂", "length_ang": 1.713, "bond_order": 0.83, "charge": -1.04, "hydrogen_bonds_accepted": 0, "angle_from_the_leaving_atom": 96}, {"atoms": "Si2–O4", "group": "O", "length_ang": 1.584, "bond_order": 0.97, "charge": -1.06, "hydrogen_bonds_accepted": 2, "angle_from_the_leaving_atom": 100}, {"atoms": "Si2–N7", "group": "NH₃", "length_ang": 2.796, "bond_order": 0.11, "charge": -0.84, "hydrogen_bonds_accepted": 0, "angle_from_the_leaving_atom": 176}], "other_imaginary_modes_counted_as_real_per_cm": ["56i"]}, "intermediate 3", "saddle 4", "the products' complex"], "barrier_at_25_C_kJ_per_mol": {"ωB97M-V": 96.0, "PBE0-D3(BJ)": 93.5, "r²SCAN-D4": 90.5, "LC-ωPBE-D3(BJ)": 96.4, "ωB97M-V in C-PCM": 104.7}}, "other_minima": [{"point": "intermediate 4", "what": "an adduct", "molecules": "Si₂H₁₁N₃O₂ + NH₃ + 2 H₂O", "free_energy_at_25_C_kJ_per_mol": {"ωB97M-V": 6.9, "PBE0-D3(BJ)": 5.5, "r²SCAN-D4": -1.1, "LC-ωPBE-D3(BJ)": 7.4, "ωB97M-V in C-PCM": 12.8}, "energy_without_thermal_terms_by_ωB97M-V_kJ_per_mol": -73.2, "centre": "Si2", "centre's_charge": 1.77, "centre's_neighbours": [{"atoms": "Si2–N5", "group": "NH(Si), which leaves", "length_ang": 1.745, "bond_order": 0.73, "charge": -1.19, "hydrogen_bonds_accepted": 0}, {"atoms": "Si2–N1", "group": "NH₃", "length_ang": 2.077, "bond_order": 0.37, "charge": -0.76, "hydrogen_bonds_accepted": 0, "angle_from_the_leaving_atom": 87}, {"atoms": "Si2–N3", "group": "NH₂", "length_ang": 1.763, "bond_order": 0.72, "charge": -1.0, "hydrogen_bonds_accepted": 1, "angle_from_the_leaving_atom": 122}, {"atoms": "Si2–O4", "group": "OH", "length_ang": 1.741, "bond_order": 0.59, "charge": -0.94, "hydrogen_bonds_accepted": 0, "angle_from_the_leaving_atom": 95}, {"atoms": "Si2–O8", "group": "OH", "length_ang": 1.674, "bond_order": 0.7, "charge": -0.92, "hydrogen_bonds_accepted": 1, "angle_from_the_leaving_atom": 118}]}], "net_reaction": {"about": "That bond's reaction with the neutral reagent, between separate molecules in the continuum with no explicit water, each at 1 mol/L but for water, which is pure. Against eight measured equilibria, ωB97M-V's net reactions are 28 kJ/mol (109%) too favourable for the four in which HF replaces a borate's OH, and 6 (47%) off on average for the rest.", "smiles": "N + N[Si](N)(O)N[SiH3] >> N[SiH3] + N[Si](N)(N)O", "free_energy_at_25_C_kJ_per_mol": {"ωB97M-V": 10.9, "PBE0-D3(BJ)": 11.1, "r²SCAN-D4": 10.9, "LC-ωPBE-D3(BJ)": 11.9, "CCSD(T)": 12.0, "ωB97M-V in C-PCM": 12.5}, "energy_without_thermal_terms_by_ωB97M-V_kJ_per_mol": 15.6}, "other_saddles_or_held_points": {"about": "These are the structures' own B3LYP-D4 energies, with no thermal terms, above the reactants' complex. None is on the paths above.", "list": [{"between": ["intermediate 4", "an adduct"], "is_a_saddle": true, "energy_kJ_per_mol": 43.9, "changing_bonds_ang": ["N–H 1.34", "N–H 1.27"]}, {"between": ["an adduct", "a side reaction's product"], "is_a_saddle": true, "energy_kJ_per_mol": 59.8, "changing_bonds_ang": ["N–Si 2.02", "Si–N 2.56"]}, {"between": ["the reactants' complex", "an adduct"], "is_a_saddle": true, "energy_kJ_per_mol": 73.0, "changing_bonds_ang": ["Si–O 2.05", "N–H 1.22", "O–H 1.08", "O–H 1.40", "O–H 1.30"]}, {"between": ["intermediate 3", "intermediate 1"], "is_a_saddle": true, "energy_kJ_per_mol": 83.2, "changing_bonds_ang": ["N–H 1.19", "O–H 1.36", "O–H 1.65"]}, {"between": ["the products' complex", "a side reaction's product"], "is_a_saddle": true, "energy_kJ_per_mol": 90.1, "changing_bonds_ang": ["N–Si 3.39", "Si–N 2.85"]}]}, "starts_in_the_search": 9756, "doubts": ["Some of these results are doubtful; see the notes after them."], "series": ["Si–NHSiH₃, with NH₂ or OH on the centre, in which what changes is the number of OH groups on the centre", "Si(NH₂)₂(OH)–NHSiH₃ with each etchant"], "structures_ang": {"the separate cluster": ["N -0.468 0.579 2.081", "Si -0.015 0.574 0.437", "N 1.290 1.677 0.331", "O -1.118 1.071 -0.710", "N 0.180 -1.072 -0.034", "Si -0.251 -1.839 -1.521", "H -0.494 1.441 2.620", "H -1.112 -0.114 2.453", "H 1.650 1.953 -0.581", "H 2.042 1.643 1.017", "H -1.260 2.024 -0.802", "H 0.674 -1.667 0.631", "H -1.722 -1.955 -1.709", "H 0.326 -3.207 -1.509", "H 0.279 -1.109 -2.703"], "the reactants' complex": ["N -1.630 -0.416 1.049", "Si -0.360 0.061 -0.031", "N -0.243 1.768 0.199", "O 0.901 -0.880 0.435", "N -0.590 -0.149 -1.725", "Si -0.250 -1.496 -2.756", "N 3.059 -1.035 -1.120", "O -2.764 2.904 -0.517", "O -0.998 0.399 3.671", "O 1.620 -0.522 3.126", "H -2.544 0.005 0.874", "H -1.759 -1.422 1.166", "H -0.149 2.100 1.160", "H 0.415 2.275 -0.393", "H 3.922 -0.930 -0.581", "H -1.066 0.628 -2.188", "H -1.377 -1.712 -3.699", "H -0.063 -2.708 -1.922", "H 0.979 -1.309 -3.573", "H 3.122 -1.934 -1.604", "H 3.075 -0.312 -1.844", "H 1.733 -0.929 -0.164", "H -1.884 2.507 -0.287", "H -3.030 2.449 -1.330", "H -1.261 0.145 2.742", "H -1.067 1.365 3.693", "H 1.446 -0.687 2.173", "H 0.762 -0.165 3.445"], "saddle 1": ["N -0.710 -1.211 1.331", "Si 0.321 -0.053 0.542", "N 1.473 0.881 1.451", "O 1.331 -1.160 -0.239", "N -0.389 0.793 -0.780", "Si -0.184 0.501 -2.470", "N -1.347 1.606 1.837", "O 0.185 -3.445 -1.406", "O 2.675 2.661 -0.380", "O -2.347 -2.458 -0.560", "H -1.308 -0.868 2.079", "H -0.216 -2.040 1.667", "H 1.115 1.497 2.179", "H 2.241 0.333 1.841", "H 2.144 -0.819 -0.638", "H -1.028 1.551 -0.555", "H 1.249 0.443 -2.860", "H -0.810 -0.765 -2.934", "H -0.830 1.625 -3.195", "H -1.298 1.489 2.852", "H -2.325 1.453 1.578", "H -1.153 2.594 1.654", "H 2.269 2.037 0.282", "H 0.676 -2.680 -1.037", "H -0.749 -3.213 -1.214", "H 3.478 2.987 0.052", "H -1.816 -1.949 0.118", "H -2.645 -1.789 -1.195"], "intermediate 1": ["N -1.838 -0.116 -0.281", "Si -0.177 0.210 0.194", "N -0.603 2.211 -0.167", "O 0.132 -1.500 0.453", "N 0.217 0.670 1.829", "Si 0.489 -0.402 3.151", "N 1.068 0.380 -1.035", "O -1.793 -0.745 -2.993", "O -0.477 -3.000 -1.830", "O 3.441 0.967 0.365", "H -2.537 0.609 -0.129", "H -2.212 -0.998 0.069", "H 0.222 2.809 -0.057", "H -0.952 2.370 -1.117", "H -2.706 -0.921 -3.266", "H -1.315 2.581 0.470", "H 1.677 -1.280 2.972", "H -0.666 -1.291 3.450", "H 0.731 0.439 4.355", "H 2.608 0.760 -0.145", "H 1.011 1.137 -1.714", "H 0.224 1.656 2.082", "H 1.312 -0.477 -1.530", "H 4.145 0.956 -0.300", "H 1.065 -1.727 0.567", "H -0.259 -2.521 -0.997", "H -0.945 -2.320 -2.361", "H -1.859 -0.455 -2.036"], "saddle 2": ["N 1.299 0.304 -1.162", "Si -0.266 -0.442 -0.938", "N -1.653 -0.029 -1.880", "O -0.313 -1.793 0.046", "N -0.737 0.779 0.477", "Si -1.021 2.502 0.177", "N 0.248 -1.748 -2.395", "O -0.431 -1.702 2.821", "O 2.946 -0.550 1.047", "O 0.879 0.517 2.412", "H 1.427 1.267 -0.859", "H 1.778 0.185 -2.052", "H -1.923 -0.525 -2.724", "H -2.438 0.490 -1.500", "H -0.426 -1.706 1.020", "H -1.582 0.397 0.920", "H 0.117 3.038 -0.602", "H -2.286 2.710 -0.564", "H -1.102 3.204 1.480", "H -0.456 -2.484 -2.497", "H 1.127 -2.223 -2.170", "H 0.369 -1.323 -3.319", "H -1.308 -1.499 3.179", "H 0.065 -0.822 2.816", "H 2.297 -0.146 1.680", "H 2.494 -0.376 0.188", "H 0.829 1.276 3.011", "H 0.066 0.698 1.390"], "intermediate 2": ["N -0.441 -1.730 0.157", "Si -0.772 -0.250 -0.711", "N -2.337 0.250 -1.206", "O 0.521 0.690 -1.123", "N -0.984 0.745 1.020", "Si -0.849 2.536 0.937", "N -0.577 -1.255 -2.423", "O 2.602 0.531 0.344", "O 2.432 -2.109 0.026", "O 1.386 0.278 2.603", "H -0.740 -2.606 -0.271", "H -0.654 -1.772 1.151", "H -2.993 0.751 -0.615", "H -2.773 -0.043 -2.075", "H 1.375 0.672 -0.536", "H -1.856 0.460 1.482", "H -1.534 3.030 -0.273", "H -1.509 3.087 2.145", "H 0.582 2.887 0.939", "H -1.281 -1.984 -2.580", "H 0.339 -1.710 -2.470", "H -0.623 -0.622 -3.227", "H 1.939 0.399 1.750", "H 3.304 1.185 0.223", "H 2.666 -1.144 0.117", "H 1.447 -2.075 0.077", "H 1.550 -0.634 2.884", "H -0.219 0.431 1.658"], "saddle 3": ["N -0.440 -1.722 0.156", "Si -0.748 -0.224 -0.713", "N -2.336 0.240 -1.200", "O 0.532 0.711 -1.076", "N -1.004 0.756 1.045", "Si -0.838 2.540 0.937", "N -0.548 -1.238 -2.432", "O 2.560 0.563 0.243", "O 2.386 -2.153 0.090", "O 1.431 0.235 2.609", "H -0.772 -2.582 -0.281", "H -0.693 -1.761 1.142", "H -3.012 0.679 -0.584", "H -2.778 -0.098 -2.049", "H 1.535 0.671 -0.434", "H -1.884 0.483 1.496", "H -1.458 3.032 -0.307", "H -1.548 3.123 2.102", "H 0.594 2.881 1.013", "H -1.240 -1.977 -2.594", "H 0.375 -1.679 -2.477", "H -0.600 -0.604 -3.234", "H 1.938 0.382 1.754", "H 3.164 1.291 0.046", "H 2.662 -1.206 0.116", "H 1.398 -2.073 0.126", "H 1.573 -0.699 2.824", "H -0.251 0.430 1.683"], "intermediate 3": ["N -0.792 1.749 0.867", "Si 0.465 0.642 0.319", "N 2.067 0.737 0.962", "O 0.071 -0.500 -0.745", "N -0.051 -0.626 1.849", "Si 0.298 -2.328 1.390", "N 0.981 1.927 -1.128", "O -3.325 0.757 0.049", "O -2.245 -1.271 -1.545", "O 1.884 -1.373 -2.390", "H -0.952 1.786 1.874", "H -0.743 2.712 0.533", "H 2.332 0.375 1.873", "H 2.768 1.380 0.606", "H -1.320 -0.962 -1.235", "H 0.367 -0.374 2.752", "H 1.616 -2.428 0.739", "H -0.808 -2.865 0.581", "H 0.356 -3.093 2.665", "H 1.708 1.517 -1.722", "H 0.183 2.110 -1.745", "H 1.329 2.837 -0.812", "H -2.450 1.133 0.331", "H -3.065 0.019 -0.548", "H -2.288 -1.043 -2.485", "H -1.063 -0.524 1.990", "H 1.502 -1.268 -3.272", "H 1.174 -1.024 -1.754"], "saddle 4": ["N 2.167 -0.081 -0.865", "Si 0.881 0.442 0.157", "N 0.365 2.101 -0.009", "O -0.116 -0.584 0.846", "N -0.543 0.164 -1.930", "Si -1.083 -1.501 -2.054", "N 2.033 0.796 1.659", "O -2.592 -0.254 1.501", "O 0.635 -3.065 1.243", "O -2.093 2.499 1.379", "H 1.972 -0.469 -1.783", "H 2.949 -0.579 -0.443", "H 0.075 2.397 -0.939", "H 1.022 2.800 0.343", "H -1.316 0.816 -1.776", "H -0.026 0.507 -2.744", "H -1.586 -1.811 -3.421", "H 0.052 -2.412 -1.779", "H -2.184 -1.716 -1.093", "H 1.506 1.202 2.440", "H 2.813 1.434 1.462", "H 2.444 -0.073 2.019", "H -1.626 -0.395 1.212", "H -3.124 -0.589 0.765", "H 0.353 -2.113 1.063", "H 0.643 -3.485 0.370", "H -1.221 2.399 0.917", "H -2.402 1.568 1.458"], "the products' complex": ["N -1.747 -0.087 2.031", "Si -0.154 0.162 0.844", "N 0.699 -1.018 1.784", "O -1.129 -0.390 -0.400", "N -0.213 -1.124 -2.982", "Si 0.282 -2.790 -2.849", "N 1.458 0.241 -0.389", "O -0.093 1.747 1.113", "O 2.191 2.874 1.607", "O -2.256 3.180 1.132", "H -1.556 0.194 2.997", "H -2.103 -1.047 2.058", "H 1.698 -1.174 1.685", "H 0.382 -1.307 2.706", "H -0.746 -0.581 -1.291", "H -1.056 -0.954 -3.534", "H -0.876 -3.559 -2.336", "H 0.737 -3.412 -4.122", "H 1.403 -2.842 -1.879", "H 1.800 -0.659 -0.739", "H 1.261 0.825 -1.206", "H 0.505 -0.466 -3.294", "H 2.240 0.689 0.097", "H 2.410 2.648 2.522", "H 1.294 2.426 1.433", "H -2.514 0.506 1.705", "H -1.412 2.613 1.106", "H -2.504 3.302 0.205"], "saddle 5": ["N -0.883 1.737 0.625", "Si 0.292 0.485 0.364", "N 1.826 0.749 1.079", "O 0.052 -0.365 -0.951", "N -0.336 -0.754 1.698", "Si 0.081 -2.497 1.404", "N 1.367 2.329 -1.441", "O -3.164 0.059 0.920", "O -2.391 -1.162 -1.497", "O 2.090 -1.138 -2.421", "H -0.732 2.322 1.449", "H -1.030 2.355 -0.173", "H 2.299 -0.004 1.575", "H 2.497 1.331 0.586", "H -1.446 -0.848 -1.333", "H -0.041 -0.458 2.638", "H 1.492 -2.551 0.979", "H -0.845 -3.005 0.378", "H -0.109 -3.202 2.690", "H 2.150 1.896 -1.935", "H 0.621 2.440 -2.131", "H 1.667 3.272 -1.182", "H -2.502 0.793 0.834", "H -3.059 -0.422 0.067", "H -2.697 -0.658 -2.266", "H -1.369 -0.661 1.700", "H 2.843 -1.208 -1.817", "H 1.326 -0.834 -1.841"], "intermediate 4": ["N 1.719 -1.280 -0.767", "Si 0.566 0.318 -0.109", "N 0.277 0.624 -1.821", "O -0.466 1.598 0.463", "N 1.995 0.915 0.697", "Si 2.044 2.229 1.809", "N -2.565 -0.375 2.136", "O -0.321 -0.884 0.646", "O -1.674 -1.028 -2.948", "O -1.320 -2.929 -0.908", "H 1.163 -1.924 -1.336", "H 2.534 -1.015 -1.328", "H 1.024 0.406 -2.479", "H -1.010 -0.411 -2.519", "H -0.357 2.449 0.019", "H -0.078 1.554 -2.044", "H 1.200 2.034 3.019", "H 3.454 2.361 2.269", "H 1.649 3.533 1.211", "H -2.942 -1.244 2.522", "H -2.395 0.248 2.930", "H 2.880 0.424 0.583", "H -3.316 0.052 1.588", "H -1.129 -0.608 1.177", "H -2.527 -0.579 -2.860", "H 2.068 -1.825 0.025", "H -1.523 -2.378 -1.695", "H -0.948 -2.263 -0.282"]}, "notes_on_the_results": {"doubts": ["A side branch leads to intermediate 4, with another of the molecules bound to the centre. By our calculation of a like case, in which that molecule is the etchant, breaking the named bond from there, or one like it, is easier than returning to the path. That rival reaction may well be the main one, and the barrier leaves its branch out."]}, "run_times": ["search by a learned potential (OrbMol-v2) plus a model of solvation (28 atoms): 621 s on 32 vCPUs (AMD EPYC).", "convergence of saddles, with the descents to their ends, by B3LYP-D4 in C-PCM water, in PySCF, 11 runs (28 atoms): 328 to 937 s each on 8 vCPUs (AMD EPYC, Intel Xeon).", "relaxation of the lowest candidates by B3LYP-D4 in C-PCM water, in PySCF, 7 runs (28 atoms): 70 to 706 s each on 8 vCPUs (AMD EPYC, Intel Xeon).", "vibrations by B3LYP-D4 in C-PCM water, in PySCF, 12 runs (15 to 28 atoms): 123 to 1,163 s each on 16 vCPUs (AMD EPYC, Intel Xeon).", "def2-TZVPD single points in PySCF, in four functionals in SMD water, and in ωB97M-V also in C-PCM and a vacuum, 17 runs (4 to 28 atoms): 14 to 1,132 s each on 4 vCPUs (AMD EPYC, Intel Xeon).", "search by a learned potential (OrbMol-v2) plus a model of solvation, 3 runs (12 to 15 atoms): 99 to 248 s each on 16 vCPUs (AMD EPYC).", "relaxation of the lowest candidates by B3LYP-D4 in C-PCM water, in PySCF, 5 runs (4 to 15 atoms): 19 to 186 s each on 4 vCPUs (AMD EPYC, Intel Xeon).", "vibrations by B3LYP-D4 in C-PCM water, in PySCF, 4 runs (4 to 13 atoms): 12 to 191 s each on 4 vCPUs (AMD EPYC).", "search by a learned potential (OrbMol-v2) plus a model of solvation, 2 runs (4 to 7 atoms): 14 to 22 s each on 4 vCPUs (AMD EPYC)."]}